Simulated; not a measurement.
{"formula": "C14H14AgN5O3", "space_group": "P2/c", "property": "refractive index and optical absorption", "method": {"name": "r²SCAN+rVV10 by independent particles, moved to HSE06's gap, without excitons, local fields, phonons or spin–orbit coupling", "program": "dft", "known_error": "In our tests on 54 crystals with direct gaps over 1.2 eV, it missed the refractive index measured below the gap by 3% on average, while Abbe numbers were about a quarter too high, and absorption near the edge was often only half the measured."}, "notes": ["Local fields would lower the index and the absorption most for light polarised perpendicular to its layers. In our tests on four layered semiconductors, that index less the one within the layers was 0.2 to 0.6 too high, so a large birefringence may be half the real one, and a small one many times too small or of the wrong sign.", "The onsets share the error of HSE06's gap. In our tests on 80 compounds of Cu or Ag, HSE06 missed the measured gap by 0.35 eV on average, and was usually too narrow.", "Coordinates of k are in the reciprocal axes of the conventional cell.", "The remaining notes are on the crystal's structure and ground state.", "r²SCAN+rVV10 puts Cu's and Ag's filled d levels too high, so such a compound's gap is typically 0.6 to 1.1 eV too narrow, and can close."], "structure": {"cell": {"a": 6.353, "b": 7.897, "c": 14.896, "beta": 103.48}, "sites": [["Ag", "2e", 0, 0.1823, 0.25], ["C", "4g", 0.078, 0.2303, 0.5859], ["C", "4g", 0.0982, 0.3022, 0.9762], ["C", "4g", 0.1041, 0.2878, 0.0703], ["C", "4g", 0.2207, 0.1444, 0.458], ["C", "4g", 0.2394, 0.1516, 0.5523], ["C", "4g", 0.2692, 0.4055, 0.8466], ["C", "4g", 0.2732, 0.393, 0.9469], ["O", "2f", 0.5, 0.231, 0.25], ["O", "4g", 0.3482, 0.008, 0.7716], ["N", "2f", 0.5, 0.0734, 0.25], ["N", "4g", 0.05, 0.2108, 0.3975], ["N", "4g", 0.4194, 0.4574, 0.0137], ["H", "4g", 0.0918, 0.2351, 0.6597], ["H", "4g", 0.1157, 0.4612, 0.8098], ["H", "4g", 0.2395, 0.3393, 0.1209], ["H", "4g", 0.2814, 0.2794, 0.8177], ["H", "4g", 0.3422, 0.0856, 0.4279], ["H", "4g", 0.3799, 0.0989, 0.5996], ["H", "4g", 0.4006, 0.4847, 0.8356]], "relaxed_in": "r²SCAN+rVV10", "starting_structure": "a measured one from the Crystallography Open Database"}, "values": {"refractive_index_at_long_wavelengths": 1.84, "electronic_permittivity": 3.39, "refractive_index_at_589_nm": 1.93, "refractive_index_at_589_nm_by_polarisation": {"along b": 1.8, "along c": 1.85, "perpendicular to the bc plane": 2.12}, "birefringence_at_long_wavelengths": 0.248, "birefringence_at_589_nm": 0.313, "abbe_number": 11, "onset_of_direct_absorption_at_1_per_μm_eV": 3.13, "onset_above_band_gap_eV": 0.16, "onset_of_direct_absorption_at_10_per_μm_eV": 3.64, "direct_absorption_at_589_nm_per_μm": 0, "efficiency_of_an_ideal_solar_cell_0.5_μm_thick_by_direct_absorption_percent": 2.2}, "ground_state": {"method": "r²SCAN+rVV10", "program": "dft", "energy_above_hull_meV_per_atom": 362, "magnetic_order": "none"}, "notes_on_the_results": {"notes": ["Every transition is moved up by 1.14 eV, which makes the least direct gap 3.11 eV, as in HSE06. The band gap in HSE06 is 2.97 eV, and without phonons nothing is absorbed between the two.", "The transition across r²SCAN+rVV10's least direct gap, at the zone-boundary point k = (0, 0.5, 0), is forbidden or nearly so: its Kane energy 2|p|²/m is under 0.01 eV. The first transition at that point whose mean Kane energy is 1 eV or more lies 0.74 eV higher.", "Some polarisation reaches 1 per μm at 3.11 eV, and at 3.76 eV all of them do, a spread of 0.65 eV. The first polarisation lies along b and the last nearly perpendicular to the ab plane, 90° apart. In between, the strongest absorption falls back to 0.02 per μm, at 3.35 eV.", "Up to 10 eV, the mean ε₂, smoothed by 0.1 eV, has 5 peaks, of which the lowest in energy and the most prominent are 5.1 at 3.9 eV, 1.8 at 5.7 eV, 4.0 at 6.8 eV and 1.4 at 9.0 eV.", "Sunlight (AM1.5G) offers 2.0 mA/cm² above the band gap of 2.97 eV, of which a film 500 nm thick on a mirror, with no reflection at its front, absorbs 0.9 by direct transitions. With only the radiative loss of a perfect absorber with that gap, a film's efficiency would be 2.2%.", "The remaining notes are on the crystal's structure and ground state.", "Its volume ends 6% smaller and its cell's b ends 6% shorter than in the measured structure from which it began. The calculation leaves out thermal and zero-point expansion."]}, "run_times": {"this_property": ["HSE06 single point with band energies (74 atoms, 16 k-points, bands at 5 k-points): 44 s on 32 vCPUs (AMD EPYC).", "r²SCAN+rVV10 single point with independent-particle optics (74 atoms, 30 k-points, 309 bands, k·p interpolation between the k-points): 72 s on 16 vCPUs (AMD EPYC).", "r²SCAN+rVV10 single point with independent-particle optics (74 atoms, 30 k-points, 1 k-point for the optics, 96 empty bands): 31 s on 16 vCPUs (AMD EPYC).", "Together these used 51 vCPU-minutes."]}}